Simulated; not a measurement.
{"formula": "SrIrO3", "space_group": "P-1", "property": "Bader charges", "method": {"name": "r²SCAN, with Bader's analysis of the density", "program": "our DFT code", "known_error": "In our tests on over 100 crystals, our DFT code's and VASP's mean charges of an element differed by 0.01 e in the median, and by about 0.3 e at most, in perchlorates, where our DFT code's match a calculation with all the electrons."}, "notes": ["Sites are numbered by element in the order of the structure's list, and are given only where an element's atoms differ by 0.05 e or more.", "A Bader charge is not an oxidation state: in a salt it's usually smaller, and in an alloy it also counts how the atoms share the space.", "Our own script averages the atoms' charges, and gives any maximum of the density on a bond between two like atoms of a non-metal or metalloid to those atoms.", "Electrons between the atoms, as in an electride, count as an atom's unless the density has a maximum there.", "The values leave out spin–orbit coupling.", "The remaining notes are on the crystal's structure and ground state.", "Without a U, r²SCAN can turn an insulating oxide or halide with moments into a metal.", "r²SCAN can give a metal moments that are too large, or that the real one lacks, and can choose the wrong order."], "caution": "The crystal's structure or ground state is in some doubt; see the notes after the results.", "values": {"mean_charges_e": {"Sr": 1.64, "Ir": 1.7, "O": -1.11}, "charges_of_unlike_sites_e": {"Ir1": 1.88, "Ir2": 1.86, "Ir3": 1.59, "Ir4": 1.63}, "mean_basin_volumes_Å3": {"Sr": 15.6, "Ir": 12.2, "O": 11.8}}, "structure": {"cell": {"a": 5.568, "b": 5.577, "c": 14.079, "alpha": 91.7, "beta": 91.59, "gamma": 119.71}, "sites": [["Sr", "2i", 0.0005, 0.0028, 0.2498], ["Sr", "2i", 0.329, 0.6534, 0.3997], ["Sr", "2i", 0.3489, 0.6736, 0.1014], ["Ir", "1a", 0, 0, 0], ["Ir", "1b", 0, 0, 0.5], ["Ir", "2i", 0.3153, 0.6461, 0.8443], ["Ir", "2i", 0.3521, 0.6835, 0.6559], ["O", "2i", 0.0227, 0.4954, 0.7354], ["O", "2i", 0.0725, 0.2775, 0.9038], ["O", "2i", 0.0749, 0.786, 0.9019], ["O", "2i", 0.2049, 0.3974, 0.5473], ["O", "2i", 0.2092, 0.92, 0.5986], ["O", "2i", 0.2822, 0.076, 0.4044], ["O", "2i", 0.4, 0.2062, 0.0458], ["O", "2i", 0.496, 0.5021, 0.7496], ["O", "2i", 0.4989, 0.0243, 0.2361]], "relaxed_in": "r²SCAN", "starting_structure": "a calculated one from the Materials Project"}, "ground_state": {"method": "r²SCAN", "program": "our DFT code", "energy_above_hull_meV_per_atom": 38, "magnetic_order": "ferrimagnetic"}, "notes_on_the_results": {"notes": ["The remaining notes are on the crystal's structure and ground state.", "The crystal's structure is within 0.1 Å of space group C2/c.", "The crystal's relaxation began in space group Cmcm with 30 atoms in the primitive cell, and didn't keep that symmetry.", "The crystal lies 38 meV per atom above another structure of this formula, one built by analogy with a form of CaIrO₃, in space group Cmcm.", "Against the structure on which the magnetic orders were first compared, the lowest one's relaxation strains the crystal by up to 3.4% and shifts atoms by up to 0.98 Å.", "The ground state leaves out spin–orbit coupling, which is strong on Ir, and can change or remove the moments, and with them the order and any gap.", "A further run with spin–orbit coupling ended with markedly other moments than the ground state's, which may or may not be the coupling's doing."]}, "run_times": {"this_property": ["Our DFT code, r²SCAN single point with Bader charges (60 atoms, 120 k-points, spin-polarised): 7.5 min on 16 vCPUs (AMD EPYC)."]}}